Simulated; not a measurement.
{"formula": "Rb6AlSb3", "space_group": "P2_1/m", "property": "Seebeck coefficient against doping and temperature", "of": {"carriers": "electrons"}, "method": {"name": "Boltzmann equation at a constant relaxation time, on HSE06's bands with spin–orbit coupling, as our own script fitted them to its levels and r²SCAN's", "program": "The DFT code and BoltzTraP2 26.3.1", "known_error": "In our tests on 16 doped crystals with gaps under 1 eV in r²SCAN, it missed 66 measured coefficients by 20 μV/K in the median, and nine in ten by under 70. Our checks add no k-points between the lines that a note describes, so a value can occasionally be off by several times what they show, above all where many bands cross near an edge, as in a supercell."}, "notes": ["Each mass is that of one parabolic band with as many electrons and the same conductivity or Seebeck coefficient. Those are of the electrons alone, and count the undoped crystal's own among them.", "The values without an axis are for grains of all orientations side by side. In so low a symmetry the axes are the conductivity's principal ones, which are found anew at each doping and temperature.", "While one sign of carrier conducts, the coefficient depends on how the relaxation time changes with energy, and not on its length. The second set of values has scattering in proportion to the density of states, which in doped crystals missed measurements by more, nearly always falling short, and sometimes had the wrong sign.", "Doping only moves the Fermi level in the static crystal's bands, which is crude at 10²¹ per cm³. Phonon drag and polarons are left out, and whether the crystal can be so doped or so heated isn't calculated.", "The remaining notes are on the crystal's structure and ground state.", "Without spin–orbit coupling, a narrow gap in r²SCAN+rVV10 of a compound of Sb, Te, Hg or Tl can be too wide as well as too narrow."], "caution": "Some of these results are doubtful; see the notes after them.", "structure": {"cell": {"a": 10.561, "b": 6.207, "c": 12.325, "beta": 100.74}, "sites": [["Rb", "2e", 0.0408, 0.25, 0.0765], ["Rb", "2e", 0.0518, 0.25, 0.4517], ["Rb", "2e", 0.3669, 0.25, 0.9799], ["Rb", "2e", 0.3802, 0.25, 0.328], ["Rb", "2e", 0.4049, 0.25, 0.6334], ["Rb", "2e", 0.7467, 0.25, 0.216], ["Al", "2e", 0.8232, 0.25, 0.7196], ["Sb", "2e", 0.0737, 0.25, 0.7711], ["Sb", "2e", 0.6796, 0.25, 0.8765], ["Sb", "2e", 0.7114, 0.25, 0.5117]], "relaxed_in": "r²SCAN+rVV10", "starting_structure": "a measured one from the Crystallography Open Database"}, "values": {"net_doping_per_cm3": [1e+18, 1e+19, 1e+20, 1e+21], "seebeck_coefficient_microvolt_per_K": {"300 K": [-304, -130, -42, null], "600 K": [-402, -214, -92, null], "900 K": [-462, -285, -140, null]}, "seebeck_coefficient_with_scattering_by_density_of_states_microvolt_per_K": {"300 K": [-253, -86, 2, null], "600 K": [-338, -151, -8, null], "900 K": [-388, -201, -36, null]}, "seebeck_coefficient_by_axis_microvolt_per_K": {"best conducting": {"300 K": [-305, -131, -45, null], "600 K": [-405, -218, -99, null], "900 K": [-472, -292, -149, null]}, "second": {"300 K": [-304, -130, -46, null], "600 K": [-404, -217, -95, null], "900 K": [-463, -286, -134, null]}, "third": {"300 K": [-301, -126, -25, null], "600 K": [-391, -202, -67, null], "900 K": [-438, -267, -124, null]}}, "conductivity_over_relaxation_time_1e18_per_ohm_m_s": {"300 K": [0.12, 1.2, 8.3, null], "600 K": [0.11, 1.0, 7.7, null], "900 K": [0.096, 0.86, 6.6, null]}, "conductivity_over_relaxation_time_by_axis_1e18_per_ohm_m_s": {"best conducting": {"300 K": [0.16, 1.5, 11, null], "600 K": [0.14, 1.3, 10, null], "900 K": [0.13, 1.1, 9.1, null]}, "second": {"300 K": [0.14, 1.3, 9.8, null], "600 K": [0.12, 1.2, 9.1, null], "900 K": [0.11, 1.0, 7.7, null]}, "third": {"300 K": [0.072, 0.67, 3.9, null], "600 K": [0.06, 0.57, 3.5, null], "900 K": [0.05, 0.44, 3.0, null]}}, "undoped_seebeck_coefficient_microvolt_per_K": {"600 K": -623, "900 K": -462}, "undoped_seebeck_coefficient_with_scattering_by_density_of_states_microvolt_per_K": {"600 K": -752, "900 K": -500}, "undoped_seebeck_coefficient_by_axis_microvolt_per_K": {"best conducting": {"600 K": -690, "900 K": -513}, "second": {"600 K": -618, "900 K": -461}, "third": {"600 K": -498, "900 K": -350}}, "undoped_conductivity_over_relaxation_time_1e18_per_ohm_m_s": {"600 K": 0.00085, "900 K": 0.026}, "undoped_conductivity_over_relaxation_time_by_axis_1e18_per_ohm_m_s": {"best conducting": {"600 K": 0.001, "900 K": 0.033}, "second": {"600 K": 0.00098, "900 K": 0.03}, "third": {"600 K": 0.00051, "900 K": 0.015}}, "undoped_carriers_of_each_sign_per_cm3": {"600 K": 7000000000000000.0, "900 K": 2.6e+17}, "fermi_level_above_the_conduction_band_bottom_eV": {"300 K": [-0.02, 0.06, 0.27, null], "600 K": [-0.11, 0.03, 0.24, null], "900 K": [-0.22, -0.04, 0.2, null]}, "conductivity_mass_in_electron_masses": {"300 K": [0.23, 0.24, 0.34, null], "600 K": [0.26, 0.27, 0.37, null], "900 K": [0.32, 0.33, 0.43, null]}, "seebeck_mass_in_electron_masses": {"300 K": [0.23, 0.23, 0.3, null], "600 K": [0.24, 0.25, 0.35, null], "900 K": [0.29, 0.3, 0.4, null]}, "highest_power_factor_over_relaxation_time_1e10_W_per_m_K2_s": {"300 K": 3.2, "600 K": 8.8, "900 K": 14}, "doping_at_that_power_factor_per_cm3": {"300 K": 3e+20, "600 K": 3e+20, "900 K": 3e+20}, "seebeck_coefficient_at_that_power_factor_microvolt_per_K": {"300 K": -41, "600 K": -72, "900 K": -104}, "with_a_coefficient_of_at_least_100_microvolt_per_K": {"highest_power_factor_over_relaxation_time_1e10_W_per_m_K2_s": {"300 K": 1.9, "600 K": 6.2}, "doping_at_that_power_factor_per_cm3": {"300 K": 9e+18, "600 K": 7e+19}, "seebeck_coefficient_at_that_power_factor_microvolt_per_K": {"300 K": -135, "600 K": -101}}, "gap_of_these_bands_eV": 0.89}, "ground_state": {"method": "r²SCAN+rVV10", "program": "dft", "energy_above_hull_meV_per_atom": 0, "magnetic_order": "none"}, "notes_on_the_results": {"notes": ["The bands are r²SCAN's, corrected by a fit to HSE06's own levels at 34 k-points. Near the edges the fit misses a point that is left out of it by about 2 meV, on average.", "The bands have a gap of 0.89 eV, against a gap of 0.74 eV in r²SCAN with spin–orbit coupling. HSE06 was made self-consistent on a thin k-mesh, which can widen a narrow gap by about 0.05 eV.", "The sums count the calculated bands' states within 1.2 eV of the band edges, with BoltzTraP2's limit on the Fermi function's argument (fd._FD_XMAX) set to 60. For the second set, our script finds the mean squared velocity at each energy in bins of 0.005 meV, on up to eight randomly shifted k-meshes.", "BoltzTraP2 interpolated the bands from 1,004 k-points that symmetry leaves distinct, and misses further points near the edges by about 1 meV. The crystal's lattice planes lie up to 12.1 Å apart, so each k-point near a band edge was put on a line of 16 across the zone, at right angles to those planes. As a check, the sums were repeated with lines of half as many, and with a Fourier series that is smoother from one line to the next, each time with other random shifts. That changes the given tables of Seebeck coefficients and conductivities by 1% or less, with a coefficient's size taken as at least 86 μV/K and at most 500.", "The undoped crystal's own electrons and holes change the coefficient by 10 μV/K or more up to 10¹⁸ per cm³ at 900 K, and the second set's often at heavier doping and lower temperature too. Those values hang on the gap, and on giving electrons and holes the same relaxation time.", "The undoped values hang on the gap, and the coefficient above all on the assumption that electrons and holes have the same relaxation time. At 600 K they hold only for a perfect crystal, since a real one's defects can outnumber so few carriers. At 300 K so few carriers cross the gap that they aren't given.", "A null Seebeck coefficient at one doping is where the Fermi level would lie over 0.5 eV beyond the gap, which wasn't calculated.", "The highest power factor is sought among the dopings of 10¹⁷ to 10²¹ per cm³ that give the coefficient the carriers' own sign, and leave the Fermi level within 0.5 eV of the gap. At 300 and 600 K its coefficient is under 100 μV/K in size, so the carriers' own conduction of heat would leave a poor thermoelectric."]}, "run_times": {"this_property": ["r²SCAN single point (20 atoms, 12 k-points): 16 s on 4 vCPUs (AMD EPYC).", "r²SCAN single point (20 atoms, 48 k-points): 14 s on 16 vCPUs (AMD EPYC).", "r²SCAN single point with band energies, 2 runs (20 atoms, 32 k-points): 18 s (bands at 20 k-points) and 35 s (bands at 77 k-points) on 16 vCPUs (AMD EPYC).", "r²SCAN+SOC single point with band energies, 6 runs (20 atoms, 24 k-points): from 13 s (bands at 4 k-points) to 2.9 min (bands at 68 k-points) on 16 vCPUs, summing to 7.7 min.", "Gaussian-process model of a hybrid's correction to the bands, 3 runs: 1 s each on 4 vCPUs (AMD EPYC), summing to 3 s.", "HSE06+SOC single point with band energies, 5 runs (20 atoms, 9 k-points, bands at 6 k-points, light settings): 63 s to 4.2 min each on 32 vCPUs, summing to 12 min.", "r²SCAN+SOC single point with band energies, 13 runs (20 atoms, 24 k-points): from 71 s (bands at 71 k-points) to 6.9 min (bands at 70 k-points) on 16 vCPUs (Intel Xeon), summing to 53 min.", "BoltzTraP2, band interpolation and Boltzmann transport, 3 runs (20 atoms, 14 bands): from 20 s to 28 s (both of those: 1,004 irreducible k-points) on 4 vCPUs (AMD EPYC), summing to 69 s.", "Together these used 23 vCPU-hours."]}}